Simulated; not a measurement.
{"formula": "Cu2HgS", "space_group": "I-42d", "property": "relaxed structure and formation energy", "method": {"name": "r²SCAN", "program": "dft", "known_error": "On compounds other than oxides and halides in our tests, it missed measured formation enthalpies by 0.06 eV per atom and volumes by 1.6% on average. Its competing phases and elements may have used any of our builds. Put on one zero, their energies agreed within 0.13 meV per atom in nine of ten, but about one magnetic run in fifty ended in another state."}, "notes": ["A learned potential took the relaxation's first steps, and DFT finished it. No distortion of lower symmetry was looked for, except any that an order of spins or orbitals brings, so the crystal may be unstable against one.", "The values with spin–orbit coupling rest on a further run, with no atom moved. All the others leave it out.", "The hull is built from a list of measured and predicted phases of these elements, in the same method. Most of those were relaxed by a learned potential and then loosely by DFT, which in a few left the potential's cell as it was.", "In our tests the cohesive energies of 22 transition metals missed by 0.4 eV per atom on average, and a compound carries its elements' errors in proportion.", "Our list of phases has no other structure of this formula, so none was compared.", "r²SCAN puts Cu's and Ag's filled d levels too high, so such a compound's gap is typically 0.6 to 1.1 eV too narrow, and can close."], "values": {"formation_energy_eV_per_atom": -0.093, "energy_above_hull_meV_per_atom": 74, "cohesive_energy_eV_per_atom": 2.89, "band_gap_eV": 0.93, "gap_is_direct": true, "least_direct_gap_eV": 0.93, "density_g_per_cm3": 6.99, "volume_Å3_per_atom": 21.35, "magnetic_order": "none", "formation_energy_with_spin_orbit_eV_per_atom": -0.087, "band_gap_with_spin_orbit_eV": 0.84, "least_direct_gap_with_spin_orbit_eV": 0.84, "dimensions_of_bonding": 3, "is_polar": false, "nearest_neighbours_Å": {"Cu–S": 2.15, "Cu–Hg": 2.79}, "neighbours": {"Cu": "2 S at 2.15 Å (141° apart) and 2 Hg at 2.79 Å", "Hg": "4 Cu at 2.79 Å [tetrahedron]", "S": "4 Cu at 2.15 Å"}, "shortest_distances_of_other_pairs_Å": {"Cu–Cu": 3.0}, "lowest_mixture_of_other_formulas": [{"formula": "Cu3S2", "space_group": "P-42_1m", "share_of_atoms": 0.625, "formation_energy_eV_per_atom": -0.267, "structure_is_by_analogy": true}, {"formula": "Hg", "share_of_atoms": 0.25}, {"formula": "Cu", "share_of_atoms": 0.125}], "energy_above_that_mixture_meV_per_atom": 74}, "structure": {"cell": {"a": 5.258, "c": 12.357}, "sites": [["Cu", "8d", 0.3635, 0.25, 0.125], ["Hg", "4a", 0, 0, 0], ["S", "4b", 0, 0, 0.5]], "relaxed_in": "r²SCAN", "before_relaxation": {"source": "a calculated one from the Alexandria database", "space_group": "I-42d", "cell": {"a": 5.379, "c": 12.449}, "sites": [["Cu", "8d", 0.3731, 0.25, 0.125], ["Hg", "4a", 0, 0, 0], ["S", "4b", 0, 0, 0.5]]}}, "notes_on_the_results": {"notes": ["The formation energy is relative to fcc Cu, solid Hg and orthorhombic S₈.", "No moments survive from a start with parallel spins.", "The band gap is direct, at a point near k = (0.51, 0, 0). Here k is in the reciprocal axes of the conventional cell."]}, "run_times": {"relaxation_and_ground_state": ["The learned potential PET-MAD, first guess at the structure, which DFT may not use (8 atoms): 10 s on 4 vCPUs (Intel Xeon).", "r²SCAN single point, 3 runs (8 atoms): from 7 s (32 k-points) to 23 s (75 k-points, spin-polarised) on 4 vCPUs (Intel Xeon), summing to 47 s.", "r²SCAN relaxation (8 atoms, 75 k-points, 5 steps): 22 s on 4 vCPUs (Intel Xeon).", "r²SCAN single point with band energies, 2 runs (8 atoms, 75 k-points): 15 s (bands at 9 k-points) and 20 s (bands at 40 k-points) on 4 vCPUs (Intel Xeon).", "r²SCAN+SOC single point with band energies (8 atoms, 32 k-points, bands at 11 k-points): 26 s on 4 vCPUs (Intel Xeon).", "Together these used 9.3 vCPU-minutes."]}}